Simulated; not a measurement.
{"formula": "Tl3ZnBr5", "space_group": "I4/mcm", "property": "refractive index and optical absorption", "method": {"name": "r²SCAN+rVV10 by independent particles, moved to HSE06's gap, without excitons, local fields, phonons or spin–orbit coupling", "program": "dft", "known_error": "In our tests on 54 crystals with direct gaps over 1.2 eV, it missed the refractive index measured below the gap by 3% on average, while Abbe numbers were about a quarter too high, and absorption near the edge was often only half the measured."}, "notes": ["If p, d or f levels of Tl form a band edge, spin–orbit coupling mixes them, which can brighten a weak or forbidden transition, though not one that parity forbids, and can shrink the spread between polarisations.", "The onsets share the error of HSE06's gap. In our tests on ten halides of Tl or Pb, HSE06 without spin–orbit coupling missed the measured gap by 0.3 eV on average, either way.", "In our tests on five halides of Tl or Pb, HSE06's gap with the coupling was 0.4 to 1.0 eV narrower than the measured one.", "Coordinates of k are in the reciprocal axes of the conventional cell.", "The remaining notes are on the crystal's structure and ground state.", "Without spin–orbit coupling, the gap in r²SCAN+rVV10 of a halide of Tl or Pb is typically about 10% too narrow.", "With spin–orbit coupling a gap in r²SCAN+rVV10 is usually too narrow, so it needn't be nearer the real one than the gap without."], "caution": "Some of these results are doubtful; see the notes after them.", "values": {"refractive_index_at_long_wavelengths": 2.18, "electronic_permittivity": 4.77, "refractive_index_at_589_nm": 2.28, "refractive_index_at_589_nm_by_polarisation": {"across c": 2.3, "along c": 2.25}, "birefringence_at_long_wavelengths": 0.039, "birefringence_at_589_nm": 0.05, "abbe_number": 16, "onset_of_direct_absorption_at_1_per_μm_eV": 3.75, "onset_above_band_gap_eV": 0.07, "onset_of_direct_absorption_at_10_per_μm_eV": 4.1, "direct_absorption_at_589_nm_per_μm": 0, "efficiency_of_an_ideal_solar_cell_0.5_μm_thick_by_direct_absorption_percent": 0.4}, "structure": {"cell": {"a": 8.547, "c": 15.132}, "sites": [["Tl", "4a", 0, 0, 0.25], ["Tl", "8h", 0.151, 0.651, 0], ["Zn", "4b", 0, 0.5, 0.25], ["Br", "4c", 0, 0, 0], ["Br", "16l", 0.1572, 0.6572, 0.3472]], "relaxed_in": "r²SCAN+rVV10", "starting_structure": "a calculated one from the Alexandria database"}, "ground_state": {"method": "r²SCAN+rVV10", "program": "dft", "energy_above_hull_meV_per_atom": 0, "magnetic_order": "none"}, "notes_on_the_results": {"notes": ["Every transition is moved up by 0.45 eV, which makes the least direct gap 3.69 eV, as in HSE06. That is also its band gap.", "The transition across r²SCAN+rVV10's least direct gap, at the zone-boundary point k = (0, 0, 1), is weak: its Kane energy 2|p|²/m is 0.61 eV, as a mean over polarisations (0.91 across c and 0.00 along c). That is summed over the 2 transitions within about 0.03 eV of the lowest. The first transition at that point whose mean Kane energy is 1 eV or more lies 0.65 eV higher.", "Some polarisation reaches 1 per μm at 3.71 eV, and at 4.03 eV all of them do, a spread of 0.32 eV. By axis, it is first reached at 3.71 eV across c and 4.03 eV along c.", "Up to 11 eV, the mean ε₂, smoothed by 0.1 eV, has peaks of 8.4 at 6.2 eV and 3.5 at 10.6 eV.", "Spin–orbit coupling, which is left out, narrows the least direct gap by 0.33 eV, and may move the onsets by as much."]}, "run_times": {"this_property": ["HSE06 single point with band energies (18 atoms, 16 k-points, bands at 2 k-points): 29 s on 16 vCPUs (Intel Xeon).", "r²SCAN+rVV10 single point with independent-particle optics (18 atoms, 32 k-points, 183 bands, k·p interpolation between the k-points): 1.7 min on 4 vCPUs (Intel Xeon).", "r²SCAN+rVV10 single point with independent-particle optics (18 atoms, 32 k-points, 1 k-point for the optics, 41 empty bands): 41 s on 4 vCPUs (Intel Xeon).", "Together these used 17 vCPU-minutes."]}}